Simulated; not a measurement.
{"formula": "MnPt9Ge2", "space_group": "P4/mmm", "property": "magnetocrystalline anisotropy and orbital moments", "method": {"name": "r²SCAN with spin–orbit coupling, by second variation with a local stand-in for r²SCAN's exchange–correlation kernel in the spins' response", "program": "dft", "known_error": "On 20 ferromagnetic metals in our tests, given their measured structures and orders, it had the measured easy direction for 15 and the anisotropy constant within a factor of two for 10, but another order can reverse its sign."}, "notes": ["In the calculated order, spins are opposed in half of the Mn–Mn pairs at 3.92 Å and in all at 5.54 Å. The real crystal's pattern can be another.", "Orbital moments are means over a site's atoms, within atomic spheres, in second variation, and positive where parallel to the atom's spin.", "With so heavy an element, second variation can be a third off a self-consistent result.", "The finest k-mesh has 1,440 points, with 198 empty bands and a smearing of 0.1 eV.", "The anisotropy is for 0 K, and includes the dipolar energy. We haven't tested the orbital moments against measurements.", "An element's sites are numbered as they come in the structure.", "The remaining notes are on the crystal's structure and ground state.", "r²SCAN can give a metal moments that are too large, or that the real one lacks, and can choose the wrong order."], "caution": "Some of these results are doubtful; see the notes after them.", "values": {"anisotropy_constant_MJ_per_m3": 0.16, "anisotropy_energy_meV_per_magnetic_atom": 0.18, "easy_axis": "a", "hard_axis": "b", "direction_is_clear_of_the_k_point_error": true, "orbital_moments_μB": {"spins along a": {"Mn": 0.016, "Pt4": -0.006}, "spins along c": {"Mn": 0.019, "Pt4": -0.006}}}, "structure": {"cell": {"a": 3.917, "c": 11.832}, "sites": [["Mn", "1a", 0, 0, 0], ["Pt", "1c", 0.5, 0.5, 0], ["Pt", "2e", 0, 0.5, 0.5], ["Pt", "2h", 0.5, 0.5, 0.3352], ["Pt", "4i", 0, 0.5, 0.1662], ["Ge", "2g", 0, 0, 0.3253]], "relaxed_in": "r²SCAN", "starting_structure": "a calculated one from the Alexandria database"}, "ground_state": {"method": "r²SCAN", "program": "dft", "energy_above_hull_meV_per_atom": 65, "magnetic_order": "antiferromagnetic"}, "notes_on_the_results": {"notes": ["Spin–orbit coupling is added to the collinear state by second variation. In r²SCAN the spin moments within atomic spheres are Mn ±4.20; Pt4 ±0.04 and 0.00 μB.", "The easiest direction is a. Spins along c cost 0.176 meV per magnetic atom more, and along b, the hardest, 0.235. The barrier between the first two is K = 0.155 MJ/m³, to within about 0.028 from the k-points and their smearing. The order has less symmetry than the crystal, and this is for the domain whose spins are reversed by the shortest step along b and kept by that along a.", "In meV per magnetic atom, the energy along c less that along a is made of +0.136 from spin–orbit coupling in second variation and +0.041 from the dipolar fields of every atom's moment (without a sample's shape). Half the change in each element's spin–orbit energy is Mn +0.068, Pt +0.280, Ge +0.021. That splits what two elements cause together equally between them, and would add up to the first part if second order were exact. Here the shares add up to +0.369, which is far from it, so they are at best a rough guide to which element causes the anisotropy."]}, "run_times": {"this_property": ["r²SCAN single point with force-theorem magnetic anisotropy, 2 runs (24 atoms, 180 k-points, spin-polarised): 5.7 min and 15 min (1,440-point k-mesh for the non-self-consistent bands) on 16 vCPUs (Intel Xeon).", "pymatgen, Ewald sums of magnetic dipoles: 1 s on 4 vCPUs (Intel Xeon).", "Together these used 5.5 vCPU-hours."]}}